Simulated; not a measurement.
{"formula": "CoRuAl2", "space_group": "Fm-3m", "property": "a calculation that gave no result", "of": {"calculation": "a metal's optical spectrum", "settings": {"wavelength": 633, "thickness": 10, "windows": true}}, "method": {"name": "a metal's optical spectrum, for the crystal as relaxed in r²SCAN", "program": "dft"}, "caution": "The crystal's structure or ground state is in some doubt; see the notes after the results.", "structure": {"cell": {"a": 5.832}, "sites": [["Co", "4a", 0, 0, 0], ["Ru", "4b", 0.5, 0.5, 0.5], ["Al", "8c", 0.25, 0.25, 0.25]], "relaxed_in": "r²SCAN", "starting_structure": "a calculated one from the Open Quantum Materials Database"}, "ground_state": {"method": "r²SCAN", "program": "dft", "energy_above_hull_meV_per_atom": 0, "magnetic_order": "antiferromagnetic"}, "notes_on_the_results": {"notes": ["The electrons settled in another state when the spectrum was calculated.", "The remaining notes are on the crystal's structure and ground state.", "Only some starts reach its moments, and DFT often gives such a metal moments that the real one lacks, so this one's may not be real."]}, "run_times": {"this_calculation": ["r²SCAN single point with independent-particle optics (8 atoms, 2,048 k-points, 53 empty bands, k·p interpolation between the k-points, spin-polarised): 16 min on 16 vCPUs (AMD EPYC)."]}}